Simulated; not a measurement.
{"series": "Mean threshold displacement energies of N", "what_changes": "the crystal", "about": "These values are gathered from the members' own records, and the series may have further members that aren't given here. A pair of members is compared in the methods that have both. The methods disagree on it if two put it in opposite orders, each by more than any stated margin, and it's otherwise too close to tell if one is within that margin. Signs are counted likewise. A percentage is null where the mean size is within the margin. Agreement between methods doesn't show that they're right.", "quantities": [{"quantity": "the mean over random directions of the threshold for any lasting damage, in eV", "methods_and_checks": [{"for": ["N off the threefold axes, bonded to 3 Si, in Si3N4 (β-Si₃N₄ structure)", "N on a threefold axis, bonded to 3 Si, in Si3N4 (β-Si₃N₄ structure)", "N, bonded to 3 B, in BN (hexagonal BN structure)"], "about": "Molecular dynamics in r²SCAN, in VASP, from rest, in cells of about 140 to 200 atoms. The damage may be among any of the crystal's elements, and not only the struck one. In crystals of this sort these thresholds haven't been checked against measurements. In oxides, the same method's least thresholds for O came out 60% and 72% under two measured ones."}, {"for": ["N, bonded to 3 Si, in Si2N2O (sinoite structure)"], "about": "Molecular dynamics in r²SCAN, in VASP, from rest, in cells of about 140 to 200 atoms. The damage may be among any of the crystal's elements, and not only the struck one. In oxides this method missed its check against measurements. It sets r²SCAN's least threshold for a vacancy and an interstitial, over 10 to 16 directions, against one study's least threshold for each atom, as measured by irradiation with electrons: Al in Al2O3, 16.4 against 18 eV (−9%, Radiation Effects 74, 181 (1983)); O in Al2O3, 21.6 against 76 eV (−72%, Radiation Effects 74, 181 (1983)); O in MgO, 19.7 against 49 eV (−60%, J. Chem. Phys. 90, 807 (1989)). Other measurements for O in Al2O3 run from 40 to 90 eV. The median error is 60%, against a pass mark of 25%. Of the 3 pairs whose measured values differ by a factor of 1.5 or more, 3 are in the right order, against a mark of 80%, and the error in their log ratios is 81% of those ratios' size, against a mark of 50%. That is 3 of the 6 atoms that were planned, and the rest were left out for their cost and their little use in chips. Our damage may be among any element and has to last only a picosecond or less, whereas a measurement is put down to one element, and sees only defects that last far longer. The cause of the miss isn't known. These lowest pairs were each run for 0.5 ps at about 280 K and at 890 K. That of O in Al2O3 healed in one of its two runs, but the next lowest, at 23.7 eV, lasted, as did the other two."}, {"for": ["N, bonded to 4 Al, in AlN (wurtzite structure)", "N, bonded to 4 B, in BN (zinc blende structure)", "N, bonded to 4 Ga, in GaN (wurtzite structure)"], "about": "Molecular dynamics in r²SCAN, in VASP, from rest, in cells of about 140 to 200 atoms. The damage may be among any of the crystal's elements, and not only the struck one. In tetrahedral semiconductors this method passed its check against measurements. It sets r²SCAN's least threshold for a vacancy and an interstitial, over 10 to 16 directions, against one study's least threshold for each atom, as measured by irradiation with electrons: Si in Si, 10.4 against 12.9 eV (−19%, Loferski and Rappaport, Phys. Rev. 111, 432 (1958)); Ge in Ge, 9.52 against 14.5 eV (−34%, Loferski and Rappaport, Phys. Rev. 111, 432 (1958)); C in diamond, 31.1 against 35 eV (−11%, Phys. Rev. B 14, 3690 (1976)); C in SiC (3C), 18 against 21 eV (−14%, Limoge, C. R. Physique 9, 370 (2008)); As in GaAs, 10.4 against 10 eV (+4%, Barry et al., IEEE Trans. Nucl. Sci. 37, 1726 (1990)); P in InP, 10.4 against 8 eV (+30%, Massarani and Bourgoin, Phys. Rev. B 34, 2470 (1986)); Ga in GaN, 23.7 against 19 eV (+25%, IEEE Trans. Nucl. Sci. (2002)). The median error is 19%, against a pass mark of 25%. Of the 13 pairs whose measured values differ by a factor of 1.5 or more, 11 are in the right order, against a mark of 80%, and the error in their log ratios is 32% of those ratios' size, against a mark of 50%. Our rule for an empty site was changed after InP's first results had been seen. That is 7 of the 14 atoms that were planned, and the rest were left out for their cost and their little use in chips. Indium in InP wasn't among them, as its two measurements disagree (3 to 4 eV, and 6.7), but our 10.4 eV is at least 55% over both, and with 6.7 the pairs' order would just miss its mark. Our damage may be among any element and has to last only a picosecond or less, whereas a measurement is put down to one element, and sees only defects that last far longer."}], "members": [{"member": "N off the threefold axes, bonded to 3 Si, in Si3N4 (β-Si₃N₄ structure)", "note": "It's the mean of only 6 directions, with a standard error of 18%.", "r²SCAN": 28.5}, {"member": "N on a threefold axis, bonded to 3 Si, in Si3N4 (β-Si₃N₄ structure)", "note": "It's the mean of only 6 directions, with a standard error of 22%.", "r²SCAN": 23.1}, {"member": "N, bonded to 3 B, in BN (hexagonal BN structure)", "note": "It's the mean of only 6 directions, with a standard error of 5%.", "r²SCAN": 25.7}, {"member": "N, bonded to 3 Si, in Si2N2O (sinoite structure)", "note": "It's the mean of only 6 directions, with a standard error of 10%.", "r²SCAN": 19.5}, {"member": "N, bonded to 4 Al, in AlN (wurtzite structure)", "note": "It's the mean of only 6 directions, with a standard error of 18%.", "r²SCAN": 35.9}, {"member": "N, bonded to 4 B, in BN (zinc blende structure)", "note": "It's the mean of only 6 directions, with a standard error of 11%.", "r²SCAN": 34.5}, {"member": "N, bonded to 4 Ga, in GaN (wurtzite structure)", "note": "It's the mean of only 6 directions, with a standard error of 15%.", "r²SCAN": 26.7}]}, {"quantity": "the mean over random directions of the threshold for a vacancy and an interstitial, in eV", "methods_and_checks": [{"for": ["N off the threefold axes, bonded to 3 Si, in Si3N4 (β-Si₃N₄ structure)", "N on a threefold axis, bonded to 3 Si, in Si3N4 (β-Si₃N₄ structure)", "N, bonded to 3 B, in BN (hexagonal BN structure)"], "about": "Molecular dynamics in r²SCAN, in VASP, from rest, in cells of about 140 to 200 atoms. The damage may be among any of the crystal's elements, and not only the struck one. In crystals of this sort these thresholds haven't been checked against measurements. In oxides, the same method's least thresholds for O came out 60% and 72% under two measured ones."}, {"for": ["N, bonded to 3 Si, in Si2N2O (sinoite structure)"], "about": "Molecular dynamics in r²SCAN, in VASP, from rest, in cells of about 140 to 200 atoms. The damage may be among any of the crystal's elements, and not only the struck one. In oxides this method missed its check against measurements. It sets r²SCAN's least threshold for a vacancy and an interstitial, over 10 to 16 directions, against one study's least threshold for each atom, as measured by irradiation with electrons: Al in Al2O3, 16.4 against 18 eV (−9%, Radiation Effects 74, 181 (1983)); O in Al2O3, 21.6 against 76 eV (−72%, Radiation Effects 74, 181 (1983)); O in MgO, 19.7 against 49 eV (−60%, J. Chem. Phys. 90, 807 (1989)). Other measurements for O in Al2O3 run from 40 to 90 eV. The median error is 60%, against a pass mark of 25%. Of the 3 pairs whose measured values differ by a factor of 1.5 or more, 3 are in the right order, against a mark of 80%, and the error in their log ratios is 81% of those ratios' size, against a mark of 50%. That is 3 of the 6 atoms that were planned, and the rest were left out for their cost and their little use in chips. Our damage may be among any element and has to last only a picosecond or less, whereas a measurement is put down to one element, and sees only defects that last far longer. The cause of the miss isn't known. These lowest pairs were each run for 0.5 ps at about 280 K and at 890 K. That of O in Al2O3 healed in one of its two runs, but the next lowest, at 23.7 eV, lasted, as did the other two."}, {"for": ["N, bonded to 4 Al, in AlN (wurtzite structure)", "N, bonded to 4 B, in BN (zinc blende structure)", "N, bonded to 4 Ga, in GaN (wurtzite structure)"], "about": "Molecular dynamics in r²SCAN, in VASP, from rest, in cells of about 140 to 200 atoms. The damage may be among any of the crystal's elements, and not only the struck one. In tetrahedral semiconductors this method passed its check against measurements. It sets r²SCAN's least threshold for a vacancy and an interstitial, over 10 to 16 directions, against one study's least threshold for each atom, as measured by irradiation with electrons: Si in Si, 10.4 against 12.9 eV (−19%, Loferski and Rappaport, Phys. Rev. 111, 432 (1958)); Ge in Ge, 9.52 against 14.5 eV (−34%, Loferski and Rappaport, Phys. Rev. 111, 432 (1958)); C in diamond, 31.1 against 35 eV (−11%, Phys. Rev. B 14, 3690 (1976)); C in SiC (3C), 18 against 21 eV (−14%, Limoge, C. R. Physique 9, 370 (2008)); As in GaAs, 10.4 against 10 eV (+4%, Barry et al., IEEE Trans. Nucl. Sci. 37, 1726 (1990)); P in InP, 10.4 against 8 eV (+30%, Massarani and Bourgoin, Phys. Rev. B 34, 2470 (1986)); Ga in GaN, 23.7 against 19 eV (+25%, IEEE Trans. Nucl. Sci. (2002)). The median error is 19%, against a pass mark of 25%. Of the 13 pairs whose measured values differ by a factor of 1.5 or more, 11 are in the right order, against a mark of 80%, and the error in their log ratios is 32% of those ratios' size, against a mark of 50%. Our rule for an empty site was changed after InP's first results had been seen. That is 7 of the 14 atoms that were planned, and the rest were left out for their cost and their little use in chips. Indium in InP wasn't among them, as its two measurements disagree (3 to 4 eV, and 6.7), but our 10.4 eV is at least 55% over both, and with 6.7 the pairs' order would just miss its mark. Our damage may be among any element and has to last only a picosecond or less, whereas a measurement is put down to one element, and sees only defects that last far longer."}], "members": [{"member": "N off the threefold axes, bonded to 3 Si, in Si3N4 (β-Si₃N₄ structure)", "note": "It's the mean of only 6 directions, with a standard error of 18%.", "r²SCAN": 28.5}, {"member": "N on a threefold axis, bonded to 3 Si, in Si3N4 (β-Si₃N₄ structure)", "note": "It's the mean of only 6 directions, with a standard error of 21%.", "r²SCAN": 26.5}, {"member": "N, bonded to 3 B, in BN (hexagonal BN structure)", "note": "It's the mean of only 6 directions, with a standard error of 5%.", "r²SCAN": 25.7}, {"member": "N, bonded to 3 Si, in Si2N2O (sinoite structure)", "note": "It's the mean of only 6 directions, with a standard error of 10%.", "r²SCAN": 20.2}, {"member": "N, bonded to 4 Al, in AlN (wurtzite structure)", "note": "It's the mean of only 6 directions, with a standard error of 18%.", "r²SCAN": 35.9}, {"member": "N, bonded to 4 B, in BN (zinc blende structure)", "note": "It's the mean of only 6 directions, with a standard error of 11%.", "r²SCAN": 34.5}, {"member": "N, bonded to 4 Ga, in GaN (wurtzite structure)", "note": "It's the mean of only 6 directions, with a standard error of 15%.", "r²SCAN": 26.7}]}]}